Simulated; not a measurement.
{"formula": "SmCoSi", "space_group": "P4/nmm", "property": "optical response and colour of a metal", "method": {"name": "r²SCAN", "program": "our DFT code", "known_error": "In our tests on 21 metals, its reflectance near 633 nm missed the measured one by 4 percentage points in the median, but by 19 to 28 in copper, TiN and AuAl₂, and in an earlier test by 38 in VN."}, "notes": ["The spectrum is that of independent particles, without local fields or spin–orbit coupling. The free electrons' damping isn't calculated, but taken as 0.1 eV. The transitions between bands are smeared by 0.1 eV, and their lifetimes, which would smooth peaks and dips, are left out.", "A reflectance is a flat surface's at normal incidence, and the colour is that of its mirror reflection in daylight. They and ε are means over polarisations. The film is free-standing and has that mean ε, and the sunlight is AM1.5G. The sphere is far smaller than the wavelength, and a value for a range is a mean over photon energy. The dip is the lowest clear local minimum from 390 to 750 nm, and its place is only rough.", "These are the figures of the magnetic order that is given, and can change much with that order. The plasma energy and colour can be far off if the moments are false. Its magnetic order, with its orbitals, has less symmetry than the structure, and so adds to any difference between polarisations. Domains, or warmth, would average that part out. The 4f electrons of Sm are held in the core, so every transition from or to them is missing.", "The lowest plasmon is taken as the first energy at which ε₁ rises through zero with an ε₂ under 2, or under 5 if that zero is sharp. The strongest peak of energy loss can lie far higher. Over 8 eV ε₁ often grazes zero, so the plasmon can be many eV wide, and another zero could have counted. Its energy hasn't been tested against measurement.", "The remaining notes are on the crystal's structure and ground state.", "Sm is calculated as trivalent, with its 4f electrons held in the core, so their moment and levels are left out. Its PAW file is pslibrary's, regenerated with an added f projector that was set by agreement with VASP.", "r²SCAN can give a metal moments that are too large, or that the real one lacks, and can choose the wrong order."], "caution": "The crystal's structure or ground state is in some doubt; see the notes after the results.", "structure": {"origin_choice": 2, "cell": {"a": 4.03, "c": 6.784}, "sites": [["Sm", "2c", 0.25, 0.25, 0.3116], ["Co", "2a", 0.75, 0.25, 0], ["Si", "2c", 0.25, 0.25, 0.8243]], "relaxed_in": "r²SCAN", "starting_structure": "a calculated one from the Materials Project"}, "values": {"unscreened_plasma_energy_of_free_electrons_eV": 2.33, "polarisation_of_plasmon_and_onset": "across c", "lowest_plasmon_eV": 15.9, "interband_onset_eV": null, "reflectance_percent": {"450 nm": 38, "550 nm": 48, "633 nm": 46, "650 nm": 46}, "permittivity_at_633_nm": {"ε1": 4.2, "ε2": 16}, "dip_in_reflectance": {"wavelength_nm": 450, "reflectance_percent": 38}, "interband_ε2": {"0.5 eV": 33, "0.75 eV": 34, "1 eV": 32, "1.25 eV": 24, "1.5 eV": 18, "2 eV": 16, "3 eV": 11, "5 eV": 9.3}, "colour_CIELAB": {"L*": 74, "a*": -4, "b*": 9, "C*": 10}, "sunlight_absorbed_by_an_opaque_piece_percent": 50, "daylight_through_a_10_nm_film_percent": 29, "width_of_hyperbolic_range_eV": null, "absorption_of_a_small_sphere_in_water_um2_per_um3": {"400 to 700 nm": 17, "700 to 1350 nm": 6.4}, "mean_interband_ε2_from_800_to_2500_nm": 28}, "ground_state": {"method": "r²SCAN", "program": "our DFT code", "energy_above_hull_meV_per_atom": 0, "magnetic_order_without_4f_moments": "antiferromagnetic"}, "notes_on_the_results": {"notes": ["The free electrons' plasma energy is 2.33 eV (2.5 across c and 1.9 along c). The plasmon is given for light polarised across c, where the crystal conducts best. That polarisation's ε₁ first rises through zero at 0.53 eV, but with an ε₂ of 36 that is too damped to count as a plasmon. The lowest zero that is sharp, or has little loss, is the plasmon at 15.90 eV.", "For light polarised across c, the ε₂ of the transitions between bands is already over 1 at 0.3 eV, the lowest energy that is looked at, so no onset is given. A clear window, in which it stays under 1 just above the plasmon, is looked for only where the plasmon lies under 5 eV.", "At 633 nm, depending on the polarisation, the reflectance runs from 44 to 48%, a contrast of 4 points.", "The absorption of a small sphere of it in water has no strong, clear peak between 0.5 and 5 eV, but rises to 45 μm² per μm³ by 5 eV. The sphere's plasmon needs ε₁ near −3.5 and a small ε₂.", "From 5.58 eV to 6.48 eV, ε₁ is negative for one polarisation and positive for another, and that is the widest of several such stretches. But to count as hyperbolic it has to be larger in size than ε₂ in both, and no such range is 0.05 eV wide. Within that stretch it comes nearest at 6.00 eV, where ε is 0.17 + 6.8i across c and −0.82 + 7.8i along c.", "The order of its spins splits polarisations that the structure makes alike, so its contrast between polarisations and any hyperbolic range may owe something to that order, and aren't given as values.", "The remaining notes are on the crystal's structure and ground state.", "Learned potentials relaxed some other structures of this formula and put them higher, and DFT didn't calculate them, so one may still be lower.", "In its magnetic order, a distortion strains the crystal by up to 0.9%, which is averaged out in the structure that is given."]}, "run_times": {"this_property": ["Our DFT code, r²SCAN single point with independent-particle optics (12 atoms, 420 k-points, 105 empty bands, spin-polarised): 35 min on 16 vCPUs (AMD EPYC)."]}}